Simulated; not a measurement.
{"material": "amorphous Y₀.₈Si₀.₂O₁.₆ on monolayer WS₂", "family": "amorphous insulators on monolayer channels", "design": {"channel": "WS2", "host": "Y", "guest": "Si", "share": 0.2, "nitrogen": 0}, "what": "one periodic stack of amorphous Y₀.₈Si₀.₂O₁.₆ and monolayer WS₂, with two interfaces", "formula": "W12Y36H8O76S24Si9", "method": "A stack is periodic, with one perfect trigonal prismatic sheet of 12 formula units between the two faces of a film of the insulator. The film was melted and quenched alone by the learned potential PET-MAD, with every mass set to 25 u, and four hydrogens on each face, which extra anions balance (two H₂O in an oxide). Restraints kept it within 21 Å, the anions apart, and each hydrogen on an anion near its face. That potential, with D3's dispersion, laid the sheet on the film and set the stack's height. Then r²SCAN+rVV10 relaxed its atoms for up to about eight steps at Γ, and r²SCAN at one other k-point lined up the sheet and the film's middle by the potentials at their atoms. The insulator's edges are medians over 6 cells of the glass alone, which PET-MAD quenched and r²SCAN relaxed. They are from PBE0 with 1/ε∞ of exact exchange, in one snapshot of PET-MAD's zero-point and 300 K vibrations. The sheet is cut from the 2H crystal, as r²SCAN+rVV10 relaxes that. Its edges are the free sheet's in HSE06, each moved as spin–orbit coupling moves r²SCAN's. The code is our DFT code, but for the crystal, the spin–orbit shifts and the glass's ε∞, which are VASP's.", "check_against_measurements": {"summary": "This method failed its check, against 20 barriers for holes by photoemission on MoS₂ and WS₂ of one or more layers. A change of insulator was 1.31 eV off (root mean square), where 0.5 was allowed and predicting no change gives 1.28. The values were 1.0 eV off, and the worst, one each of TiO₂ and ZnO, 2.5 eV. Three changes of channel on silica were 0.95 eV off, against 0.57. Six conduction edges by internal photoemission were from 0.4 eV too low to 1.4 eV too high. These figures are from before hydrogen was tethered to the anions in the melt. The channel's gap, which the barrier for electrons subtracts, is unchecked, as are the density, the permittivity and the bonds.", "properties": {}}, "caveats": ["The barriers rest on the dipoles of the film's faces, which the potential and the assumed amount of hydrogen set, and the standard errors leave that out. The potential feels no long-range field, and nothing keeps a film unpolarised. So a stack's barriers are for the film's middle, between faces whose own can differ by 2 eV. An insulator that is grown on a sheet may meet it quite differently, and its screening of the sheet's gap isn't included.", "A stack has a gap if r²SCAN gives it over 0.3 eV at its one k-point. The others are averaged in, and the mean is unsound if they are the majority.", "By our own rule, a cell is partly crystallised if its cations' strongest Bragg peak is over half a perfect crystal's. Glassy ones have 0.15 to 0.4 of it, and some lie between.", "The hybrid's gaps of these glasses can miss those of real films by about 2 eV either way. Silica's is 9.9 eV against a measured 8.9 (Afanas'ev and Stesmans, 2000).", "The quick quench leaves defects in some films, such as molecules of water, or silicon with under four anions."], "against_photoemission": "This very pair wasn't compared. In the check's Y₂O₃ on monolayer WS₂, the barrier for holes is 1.40 eV below one group's measured value. This design may miss by another amount.", "this_stack": {"electron_barrier_ev": 2.728, "hole_barrier_ev": 1.453, "r2scan_gap_at_one_k_point_ev": 2.298}, "mean_of_all_stacks": {"electron_barrier_ev": 3.107, "hole_barrier_ev": 1.074, "percent_with_a_gap": 100.0}, "partly_crystallised": false, "strongest_bragg_peak_of_the_cations": 0.386, "closest_pair_across_without_hydrogen": {"atoms": "S–O", "angstrom": 2.91}, "hydrogens_on_no_anion": 0, "quench_ps": 15.0, "structure_from_learned_potential": {"lattice_angstrom": [[10.97, 0.0, 0.0], [-5.485, 9.5, 0.0], [0.0, 0.0, 25.476]], "sites_fractional": [["W", 0.1757, 0.6756, 0.0532], ["S", 0.841, 0.3412, 0.9914], ["S", 0.8418, 0.3435, 0.1145], ["W", 0.3422, 0.0099, 0.0528], ["S", 0.009, 0.6773, 0.9919], ["S", 0.0086, 0.6754, 0.1141], ["W", 0.1758, 0.1761, 0.054], ["S", 0.8417, 0.8444, 0.994], ["S", 0.843, 0.842, 0.116], ["W", 0.3414, 0.5088, 0.0546], ["S", 0.0075, 0.1735, 0.9929], ["S", 0.0104, 0.1779, 0.1157], ["W", 0.5087, 0.8415, 0.0555], ["S", 0.1757, 0.5079, 0.9922], ["S", 0.1739, 0.5097, 0.1149], ["W", 0.5096, 0.3441, 0.0531], ["S", 0.1748, 0.0097, 0.9922], ["S", 0.1768, 0.0097, 0.1148], ["W", 0.6754, 0.6759, 0.0543], ["S", 0.3422, 0.3435, 0.9932], ["S", 0.3429, 0.3421, 0.1153], ["W", 0.8429, 0.0094, 0.0556], ["S", 0.5076, 0.6751, 0.994], ["S", 0.5087, 0.675, 0.1163], ["W", 0.6764, 0.176, 0.0536], ["S", 0.3459, 0.8438, 0.9929], ["S", 0.3405, 0.8432, 0.1149], ["W", 0.8414, 0.5086, 0.0527], ["S", 0.5104, 0.1769, 0.9913], ["S", 0.5093, 0.1774, 0.1132], ["W", 0.0092, 0.8435, 0.0538], ["S", 0.6756, 0.5114, 0.992], ["S", 0.6763, 0.509, 0.1145], ["W", 0.0082, 0.3422, 0.0534], ["S", 0.676, 0.0061, 0.9952], ["S", 0.6751, 0.0106, 0.1164], ["O", 0.6024, 0.9441, 0.6658], ["O", 0.083, 0.7388, 0.5735], ["O", 0.9175, 0.6278, 0.3118], ["Y", 0.1188, 0.169, 0.4751], ["O", 0.9865, 0.2449, 0.8565], ["Y", 0.0204, 0.7269, 0.8602], ["O", 0.2854, 0.105, 0.7702], ["Si", 0.3729, 0.019, 0.2776], ["O", 0.6213, 0.4497, 0.3013], ["O", 0.196, 0.3428, 0.7863], ["O", 0.2452, 0.049, 0.2808], ["Y", 0.8396, 0.1677, 0.574], ["O", 0.5884, 0.7566, 0.3296], ["O", 0.6407, 0.7991, 0.8937], ["O", 0.7808, 0.1601, 0.364], ["Y", 0.0811, 0.7029, 0.7193], ["Y", 0.0923, 0.1295, 0.8257], ["Si", 0.9894, 0.0499, 0.6827], ["Y", 0.4993, 0.7028, 0.4182], ["Si", 0.5047, 0.5193, 0.6914], ["O", 0.8831, 0.0335, 0.7304], ["O", 0.6542, 0.1388, 0.5325], ["Y", 0.6827, 0.8166, 0.6192], ["Y", 0.4292, 0.002, 0.4044], ["O", 0.9886, 0.0958, 0.404], ["Y", 0.1321, 0.7181, 0.3479], ["Y", 0.7401, 0.6648, 0.3424], ["O", 0.2747, 0.0878, 0.6134], ["O", 0.5957, 0.9481, 0.4393], ["O", 0.4716, 0.7074, 0.5874], ["O", 0.963, 0.2353, 0.5032], ["Si", 0.4588, 0.9542, 0.6552], ["O", 0.4252, 0.9488, 0.5934], ["O", 0.8411, 0.3726, 0.6055], ["O", 0.3337, 0.2786, 0.5131], ["O", 0.4441, 0.4914, 0.382], ["O", 0.6797, 0.0645, 0.885], ["O", 0.3583, 0.7701, 0.3784], ["O", 0.7281, 0.9353, 0.5444], ["O", 0.8665, 0.3327, 0.2828], ["O", 0.1417, 0.1898, 0.6879], ["O", 0.5061, 0.4169, 0.738], ["O", 0.2767, 0.7135, 0.5047], ["O", 0.0398, 0.9569, 0.5113], ["Y", 0.7585, 0.4724, 0.7861], ["O", 0.2115, 0.6961, 0.8861], ["Y", 0.1234, 0.4795, 0.8373], ["O", 0.6491, 0.6721, 0.6901], ["O", 0.3737, 0.6245, 0.8262], ["O", 0.1665, 0.5499, 0.3164], ["O", 0.191, 0.9155, 0.3949], ["Y", 0.6966, 0.3108, 0.3401], ["O", 0.2756, 0.2833, 0.8738], ["O", 0.729, 0.7806, 0.4161], ["O", 0.061, 0.6366, 0.4293], ["O", 0.9177, 0.0365, 0.6251], ["O", 0.2957, 0.2287, 0.409], ["O", 0.1456, 0.5638, 0.7569], ["O", 0.419, 0.0254, 0.8466], ["Y", 0.763, 0.2034, 0.4522], ["Si", 0.2808, 0.987, 0.8106], ["O", 0.0003, 0.9035, 0.6861], ["Y", 0.78, 0.9646, 0.3657], ["Y", 0.4443, 0.1612, 0.5511], ["O", 0.8937, 0.4049, 0.3992], ["Y", 0.4157, 0.4827, 0.5582], ["Y", 0.4361, 0.4531, 0.8195], ["O", 0.4965, 0.0972, 0.6871], ["O", 0.8789, 0.4355, 0.4925], ["Y", 0.1457, 0.3903, 0.7102], ["O", 0.7462, 0.5155, 0.405], ["Y", 0.1122, 0.4823, 0.4848], ["Y", 0.1218, 0.0469, 0.3471], ["Y", 0.6106, 0.2139, 0.8654], ["Y", 0.7965, 0.801, 0.4966], ["O", 0.0834, 0.5331, 0.6555], ["Y", 0.703, 0.096, 0.7382], ["Y", 0.3824, 0.7036, 0.3009], ["O", 0.5379, 0.6028, 0.4883], ["O", 0.9049, 0.8898, 0.3245], ["Y", 0.8172, 0.5355, 0.5586], ["Y", 0.0566, 0.9145, 0.5959], ["O", 0.5868, 0.2311, 0.4226], ["Si", 0.9127, 0.4195, 0.6628], ["O", 0.6018, 0.397, 0.5346], ["Y", 0.1458, 0.822, 0.4835], ["O", 0.2411, 0.8364, 0.7823], ["Y", 0.0135, 0.3379, 0.3447], ["O", 0.2066, 0.4683, 0.5581], ["O", 0.5654, 0.9038, 0.7831], ["O", 0.194, 0.2951, 0.329], ["O", 0.8361, 0.7112, 0.8942], ["Y", 0.8137, 0.8061, 0.7528], ["Si", 0.7509, 0.7714, 0.8621], ["O", 0.3072, 0.847, 0.283], ["O", 0.1897, 0.3994, 0.4221], ["Si", 0.2846, 0.3581, 0.382], ["Y", 0.383, 0.7284, 0.7497], ["Y", 0.3563, 0.194, 0.69], ["Y", 0.5136, 0.9019, 0.5226], ["O", 0.4693, 0.0725, 0.2241], ["O", 0.4892, 0.0994, 0.3244], ["O", 0.9341, 0.7076, 0.7759], ["O", 0.3764, 0.5524, 0.703], ["O", 0.8596, 0.5045, 0.6997], ["O", 0.4607, 0.419, 0.6396], ["O", 0.7017, 0.2498, 0.7881], ["Y", 0.2488, 0.6739, 0.594], ["Y", 0.4821, 0.8439, 0.8646], ["O", 0.6654, 0.6595, 0.8119], ["Y", 0.5243, 0.3897, 0.4514], ["O", 0.3675, 0.0002, 0.4898], ["O", 0.9032, 0.2799, 0.6901], ["O", 0.3168, 0.8098, 0.6771], ["O", 0.8064, 0.7308, 0.58], ["O", 0.1509, 0.9612, 0.8496], ["O", 0.8688, 0.9159, 0.8302], ["O", 0.8868, 0.6615, 0.4817], ["O", 0.9328, 0.5037, 0.8401], ["Si", 0.8858, 0.5331, 0.4394], ["O", 0.5859, 0.3876, 0.8453], ["H", 0.9216, 0.6394, 0.2743], ["H", 0.5246, 0.4034, 0.2903], ["H", 0.4207, 0.0675, 0.1921], ["H", 0.9066, 0.4088, 0.258], ["H", 0.8894, 0.2002, 0.8676], ["H", 0.2055, 0.6763, 0.9232], ["H", 0.7307, 0.0192, 0.8968], ["H", 0.302, 0.2596, 0.9067]]}, "structure_after_r2scan": {"lattice_angstrom": [[10.97, 0.0, 0.0], [-5.485, 9.5, 0.0], [0.0, 0.0, 25.476]], "sites_fractional": [["W", 0.2097, 0.6818, 0.0601], ["S", 0.8765, 0.3477, 0.9983], ["S", 0.8759, 0.3481, 0.1219], ["W", 0.3772, 0.0155, 0.0597], ["S", 0.0415, 0.6818, 0.9986], ["S", 0.0427, 0.681, 0.1217], ["W", 0.2098, 0.1818, 0.0607], ["S", 0.8752, 0.8493, 0.9996], ["S", 0.8767, 0.8471, 0.1231], ["W", 0.3761, 0.5145, 0.0613], ["S", 0.042, 0.1801, 0.9994], ["S", 0.0444, 0.1831, 0.1228], ["W", 0.5433, 0.8475, 0.0613], ["S", 0.2099, 0.5138, 0.9989], ["S", 0.2088, 0.5156, 0.1222], ["W", 0.5439, 0.3489, 0.0602], ["S", 0.209, 0.0152, 0.9986], ["S", 0.21, 0.0144, 0.1214], ["W", 0.7097, 0.6814, 0.061], ["S", 0.3765, 0.3488, 0.9993], ["S", 0.3772, 0.3477, 0.1225], ["W", 0.877, 0.0146, 0.0621], ["S", 0.5423, 0.6801, 0.9999], ["S", 0.5427, 0.6808, 0.1231], ["W", 0.7105, 0.1813, 0.0601], ["S", 0.379, 0.8487, 0.9986], ["S", 0.3755, 0.8488, 0.1219], ["W", 0.8755, 0.5143, 0.0601], ["S", 0.5446, 0.1828, 0.9978], ["S", 0.5448, 0.1823, 0.1208], ["W", 0.0421, 0.8482, 0.0604], ["S", 0.7095, 0.5161, 0.9985], ["S", 0.7099, 0.5141, 0.1222], ["W", 0.0426, 0.3479, 0.0605], ["S", 0.7114, 0.0128, 0.0005], ["S", 0.7093, 0.0154, 0.1231], ["O", 0.5944, 0.9331, 0.6632], ["O", 0.0757, 0.7281, 0.5707], ["O", 0.9142, 0.6513, 0.3069], ["Y", 0.1172, 0.176, 0.4779], ["O", 0.9884, 0.247, 0.8614], ["Y", 0.0133, 0.7254, 0.8559], ["O", 0.2856, 0.1057, 0.7689], ["Si", 0.3564, 0.0012, 0.2767], ["O", 0.598, 0.4454, 0.3044], ["O", 0.1862, 0.3391, 0.7853], ["O", 0.2002, 0.9709, 0.2932], ["Y", 0.8345, 0.1705, 0.5737], ["O", 0.5845, 0.7621, 0.3297], ["O", 0.6369, 0.801, 0.8931], ["O", 0.7791, 0.1597, 0.3634], ["Y", 0.077, 0.6998, 0.7173], ["Y", 0.0877, 0.1293, 0.8256], ["Si", 0.9858, 0.0495, 0.6805], ["Y", 0.4716, 0.6934, 0.4173], ["Si", 0.5039, 0.5172, 0.6892], ["O", 0.8801, 0.0357, 0.7285], ["O", 0.6484, 0.1413, 0.5319], ["Y", 0.6827, 0.814, 0.6129], ["Y", 0.4211, 0.9983, 0.404], ["O", 0.952, 0.0251, 0.4248], ["Y", 0.1342, 0.7368, 0.3404], ["Y", 0.726, 0.6644, 0.3426], ["O", 0.2745, 0.0806, 0.615], ["O", 0.5858, 0.9448, 0.4366], ["O", 0.4708, 0.701, 0.5809], ["O", 0.9541, 0.2387, 0.5026], ["Si", 0.4529, 0.9474, 0.6531], ["O", 0.417, 0.9388, 0.5914], ["O", 0.8384, 0.382, 0.6004], ["O", 0.3249, 0.2593, 0.5151], ["O", 0.3832, 0.5023, 0.3609], ["O", 0.6661, 0.0616, 0.8904], ["O", 0.3456, 0.7724, 0.3732], ["O", 0.7278, 0.9403, 0.5403], ["O", 0.8358, 0.3471, 0.2787], ["O", 0.1389, 0.1892, 0.686], ["O", 0.5116, 0.4196, 0.7367], ["O", 0.2732, 0.7087, 0.5005], ["O", 0.061, 0.9674, 0.5142], ["Y", 0.7525, 0.4713, 0.7812], ["O", 0.2063, 0.6972, 0.8854], ["Y", 0.1191, 0.479, 0.8355], ["O", 0.6467, 0.6714, 0.6866], ["O", 0.3685, 0.6231, 0.8244], ["O", 0.1468, 0.5543, 0.3105], ["O", 0.1855, 0.918, 0.3996], ["Y", 0.6711, 0.3043, 0.3397], ["O", 0.277, 0.2837, 0.8728], ["O", 0.6953, 0.7563, 0.4195], ["O", 0.0532, 0.6356, 0.4219], ["O", 0.9143, 0.0365, 0.6229], ["O", 0.284, 0.2446, 0.4071], ["O", 0.1432, 0.5625, 0.755], ["O", 0.4145, 0.023, 0.8451], ["Y", 0.758, 0.2107, 0.4508], ["Si", 0.2762, 0.9855, 0.8091], ["O", 0.9947, 0.9024, 0.6849], ["Y", 0.7578, 0.9557, 0.3703], ["Y", 0.4398, 0.1569, 0.5506], ["O", 0.8715, 0.4041, 0.3939], ["Y", 0.401, 0.4715, 0.5557], ["Y", 0.4332, 0.4517, 0.8169], ["O", 0.4959, 0.0931, 0.6843], ["O", 0.8724, 0.442, 0.4874], ["Y", 0.1395, 0.3876, 0.708], ["O", 0.7294, 0.5141, 0.4036], ["Y", 0.1021, 0.4826, 0.4824], ["Y", 0.0976, 0.0325, 0.3533], ["Y", 0.61, 0.2122, 0.8593], ["Y", 0.8324, 0.8443, 0.4874], ["O", 0.081, 0.5319, 0.6537], ["Y", 0.6979, 0.0929, 0.7324], ["Y", 0.3735, 0.6824, 0.3001], ["O", 0.4494, 0.5406, 0.4751], ["O", 0.888, 0.8904, 0.3277], ["Y", 0.815, 0.5462, 0.5524], ["Y", 0.0567, 0.9086, 0.5953], ["O", 0.5738, 0.2249, 0.4212], ["Si", 0.9093, 0.4211, 0.6579], ["O", 0.5947, 0.4075, 0.5308], ["Y", 0.1431, 0.8193, 0.4805], ["O", 0.2343, 0.8338, 0.7812], ["Y", 0.9889, 0.3481, 0.3358], ["O", 0.1942, 0.4609, 0.5572], ["O", 0.562, 0.9035, 0.7806], ["O", 0.1387, 0.2583, 0.3294], ["O", 0.832, 0.7112, 0.8932], ["Y", 0.8077, 0.8073, 0.7506], ["Si", 0.7464, 0.7719, 0.8612], ["O", 0.3351, 0.8443, 0.2696], ["O", 0.1446, 0.3792, 0.4172], ["Si", 0.247, 0.3535, 0.3762], ["Y", 0.3803, 0.7247, 0.747], ["Y", 0.3549, 0.1922, 0.6883], ["Y", 0.5116, 0.9036, 0.5201], ["O", 0.4146, 0.0997, 0.2238], ["O", 0.4729, 0.0925, 0.3219], ["O", 0.9262, 0.7052, 0.7731], ["O", 0.3727, 0.5457, 0.7023], ["O", 0.8569, 0.5023, 0.6972], ["O", 0.4572, 0.4137, 0.6384], ["O", 0.6996, 0.2478, 0.783], ["Y", 0.2448, 0.6703, 0.5907], ["Y", 0.4762, 0.8424, 0.8615], ["O", 0.6597, 0.6609, 0.8109], ["Y", 0.5081, 0.3826, 0.4508], ["O", 0.3674, 0.9956, 0.4899], ["O", 0.8956, 0.2757, 0.6822], ["O", 0.3107, 0.8051, 0.6758], ["O", 0.8147, 0.7445, 0.5732], ["O", 0.1471, 0.9613, 0.8482], ["O", 0.8655, 0.9152, 0.8287], ["O", 0.8879, 0.6734, 0.4753], ["O", 0.928, 0.5018, 0.8367], ["Si", 0.8782, 0.5382, 0.4336], ["O", 0.5832, 0.3857, 0.8423], ["H", 0.9328, 0.7144, 0.2776], ["H", 0.5125, 0.4043, 0.2843], ["H", 0.3408, 0.0749, 0.1984], ["H", 0.8695, 0.4377, 0.2623], ["H", 0.8925, 0.2026, 0.8738], ["H", 0.199, 0.6847, 0.923], ["H", 0.7174, 0.0152, 0.9007], ["H", 0.3124, 0.2544, 0.9018]]}, "definitions": "The barrier for holes is the channel's valence edge less the insulator's, and that for electrons is the insulator's conduction edge less the channel's. By our own rule, the glass's valence edge passes over one filled level for every 20 anions, which in oxides usually puts it 0.2 to 0.7 eV under the highest, and with nitrogen can put it further. Its conduction edge passes over up to as many empty levels that are spread over fewer than ten atoms.", "run_times": ["r²SCAN and HSE06 on the channel in our DFT code, 2 runs (3 to 12 atoms): 22 to 28 s each on 16 vCPUs (AMD EPYC, Intel Xeon).", "melt, quench and vibrations of the glass with PET-MAD, 6 runs (104 atoms): 2,905 to 3,006 s each on 4 vCPUs (AMD EPYC).", "r²SCAN relaxation of the glass in our DFT code, 6 runs (104 atoms): 149 to 583 s each on 16 vCPUs (AMD EPYC, Intel Xeon).", "levels of the glass in our DFT code, once with HSE06 and twice with dielectric-dependent PBE0, 6 runs (104 atoms): 224 to 432 s each on 16 vCPUs (AMD EPYC, Intel Xeon).", "melt and quench of the film with PET-MAD, 16 runs (129 atoms): 1,151 to 1,477 s each on 4 vCPUs (AMD EPYC, Intel Xeon).", "relaxation of the sheet on the film with PET-MAD and D3, 16 runs (165 atoms): 363 to 841 s each on 4 vCPUs (AMD EPYC).", "r²SCAN+rVV10 relaxation of the stack in our DFT code, 16 runs (165 atoms): 59 to 158 s each on 16 vCPUs (AMD EPYC, Intel Xeon)."]}